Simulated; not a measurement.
{"material": "amorphous La₀.₇Si₀.₃O₁.₆₅ on 4H-SiC", "family": "amorphous insulators on GaN and silicon carbide", "design": {"channel": "4H-SiC", "host": "La", "guest": "Si", "share": 0.3, "nitrogen": 0}, "what": "band alignment of amorphous La₀.₇Si₀.₃O₁.₆₅ on 4H-SiC(0001)", "method": "The line-up is the mean of 10 stacks in r²SCAN, and the insulator's edges are the median of 6 vibrating cells in dielectric-dependent PBE0. All were quenched with the learned potential PET-MAD. The channel's edges are HSE06's, with spin–orbit coupling. The code is our DFT code, but for the channel's lattice and spin–orbit shift and the permittivity, which are VASP's. The interfaces are abrupt, with no interlayer. A stack has a gap if r²SCAN gives it over 0.3 eV at its one k-point. The others are averaged in, and the barriers are unsound if they are the majority. The optical permittivity is from r²SCAN in VASP.", "check_against_measurements": {"summary": "Barriers for holes were compared with 18 photoemission values from three groups, mostly of simple oxides on GaN. A change of insulator within one group's values was 0.63 eV off, against 1.03 eV for predicting no change, but among the metal oxides alone it was hardly better than predicting no change. Barriers for electrons failed the same check (1.6 eV off, no better than no change), and oxynitrides, the interface's own dipole and the other properties are unchecked.", "properties": {"barrier for holes": {"bar": "missed, with an error in a change of 0.63 eV, where 0.5 was allowed and predicting no change gives 1.03", "least_change_taken_as_resolved": "0.65 eV"}}, "failed": {"barrier for electrons": "an error in a change of 1.63 eV, against a bar of 0.50 and 1.60 for predicting no change"}}, "known_limit": "Against 12 measured cases on GaN and SiC, ten of this method's conduction edges were within about 0.8 eV, as often high as low. MgO's was about 3 eV too low, and that of an oxide of Al and Ti 1.5 eV too high. So a change in the barrier for electrons between insulators was no better than predicting none.", "caveats": ["By our own rule, a cell is partly crystallised if its cations' strongest Bragg peak is over half a perfect crystal's. Glassy ones have 0.15 to 0.4 of it, and some lie between.", "The hybrid's gaps of these glasses can miss those of real films by about 2 eV either way. Silica's is 9.9 eV against a measured 8.9 (Afanas'ev and Stesmans, 2000), and MgO's barriers on GaN are 2.3 eV for holes and 0.1 for electrons, against a measured 1.2 and 2.8 (Supardan and colleagues, 2019)."], "percent_of_stacks_with_a_gap": 100.0, "channel_gap_ev": 3.137, "values": {"electron_barrier_ev": 1.494, "hole_barrier_ev": 1.404, "insulator_gap_ev": 6.035, "density_g_cm3": 5.313, "optical_permittivity": 3.626}, "standard_errors_of_sampling": {"electron_barrier_ev": 0.155, "hole_barrier_ev": 0.145, "insulator_gap_ev": 0.083, "density_g_cm3": 0.022, "optical_permittivity": 0.031}, "partly_crystallised_but_counted_with_the_rest": {"stacks": "0 of 10", "cells_of_the_glass": "0 of 6"}, "definitions": "The barrier for holes is the channel's valence edge less the insulator's, and that for electrons is the insulator's conduction edge less the channel's. By our own rule, the glass's valence edge passes over one filled level for every 20 anions, which in oxides usually puts it 0.2 to 0.7 eV under the highest, and with nitrogen can put it further. Its conduction edge passes over up to as many empty levels that are spread over fewer than ten atoms.", "run_times": ["r²SCAN and HSE06 on the channel's crystal in our DFT code (8 atoms): 8 s on 16 vCPUs (Intel Xeon).", "melt, quench and vibrations of the glass with PET-MAD, 6 runs (98 atoms): 1,743 to 2,119 s each on 4 vCPUs (AMD EPYC).", "r²SCAN relaxation of the glass in our DFT code, 6 runs (98 atoms): 202 to 848 s each on 16 vCPUs (AMD EPYC, Intel Xeon).", "levels of the glass in our DFT code, once with HSE06 and twice with dielectric-dependent PBE0, 6 runs (98 atoms): 207 to 514 s each on 16 vCPUs (AMD EPYC).", "melt and quench of the insulator on the channel with PET-MAD, 10 runs (270 atoms): 756 to 2,192 s each on 16 vCPUs (AMD EPYC, Intel Xeon).", "r²SCAN relaxation of the stack in our DFT code, 10 runs (366 atoms): 169 to 411 s each on 16 vCPUs (AMD EPYC, Intel Xeon)."]}